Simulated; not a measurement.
{"formula": "Ca3Cu6Sn5", "space_group": "Immm", "property": "relaxed structure and formation energy", "method": {"name": "r²SCAN", "program": "dft", "known_error": "On alloys and other crystals with few anions or none in our tests, it missed measured formation enthalpies by 0.05 eV per atom and volumes by 1.5% on average. Its competing phases and elements may have used any of our builds. Put on one zero, their energies agreed within 0.13 meV per atom in nine of ten, but about one magnetic run in fifty ended in another state."}, "notes": ["A learned potential took the relaxation's first steps, and DFT finished it. No distortion of lower symmetry was looked for, except any that an order of spins or orbitals brings, so the crystal may be unstable against one.", "The values with spin–orbit coupling rest on a further run, with no atom moved. All the others leave it out.", "The hull is built from a list of measured and predicted phases of these elements, in the same method. Most of those were relaxed by a learned potential and then loosely by DFT, which in a few left the potential's cell as it was.", "In our tests the cohesive energies of 22 transition metals missed by 0.4 eV per atom on average, and a compound carries its elements' errors in proportion.", "The states at the Fermi level are averaged over about 0.1 eV.", "A label such as Ca1 counts that element's sites, in the structure's order.", "The formation energy is relative to fcc Ca, fcc Cu and grey Sn.", "Our list of phases has no other structure of this formula, so none was compared.", "r²SCAN puts grey tin, the reference for Sn, about 0.1 eV per atom too far below white tin, the metal (against the real difference in Mehl et al., arXiv:2010.07168). So a metal's formation energy can be about 0.1 eV too high for each Sn atom, as our fit to measured intermetallics also finds, with a wide scatter. That changes its energy above the hull only where elemental Sn is a competing phase."], "values": {"formation_energy_eV_per_atom": -0.333, "energy_above_hull_meV_per_atom": 16, "cohesive_energy_eV_per_atom": 3.61, "band_gap_eV": 0.0, "states_at_fermi_level_per_eV_per_atom": 0.36, "unenhanced_sommerfeld_coefficient_mJ_per_K2_per_mol_of_atoms": 0.85, "density_g_per_cm3": 6.54, "volume_Å3_per_atom": 19.85, "magnetic_order": "none", "formation_energy_with_spin_orbit_eV_per_atom": -0.333, "band_gap_with_spin_orbit_eV": 0.0, "states_at_fermi_level_with_spin_orbit_per_eV_per_atom": 0.36, "dimensions_of_bonding": 3, "is_polar": false, "nearest_neighbours_Å": {"Cu–Sn": 2.61, "Cu–Cu": 2.64, "Ca–Cu": 3.13}, "neighbours": {"Ca1": "8 Cu (4 at 3.18 and 4 at 3.72 Å), 8 Sn at 3.48 Å and 2 Ca at 3.97 Å", "Ca2": "6 Cu (2 at 3.13 and 4 at 3.22 Å), 8 Sn (4 at 3.21, 2 at 3.25 and 2 at 3.44 Å) and 1 Ca at 3.97 Å [2 more Cu at 3.77 Å]", "Cu1": "4 Cu at 2.64 Å, 4 Sn (2 at 2.64 and 2 at 2.94 Å) and 4 Ca (2 at 3.13 and 2 at 3.72 Å)", "Cu2": "4 Sn (2 at 2.61, 1 at 2.63 and 1 at 2.77 Å), 3 Cu (2 at 2.64 and 1 at 2.95 Å) and 3 Ca (1 at 3.18 and 2 at 3.22 Å)", "Sn1": "8 Cu (4 at 2.63 and 4 at 2.94 Å) and 4 Ca at 3.25 Å", "Sn2": "4 Cu (2 at 2.61, 1 at 2.64 and 1 at 2.77 Å), 3 Sn (1 at 3.14 and 2 at 3.47 Å) and 5 Ca (2 at 3.21, 1 at 3.44 and 2 at 3.48 Å)"}, "lowest_mixture_of_other_formulas": [{"formula": "CaCu2Sn2", "space_group": "C2/m", "share_of_atoms": 0.643, "formation_energy_eV_per_atom": -0.338, "structure_is_from": "the Materials Project"}, {"formula": "Ca6Cu2Sn7", "space_group": "C2/m", "share_of_atoms": 0.214, "formation_energy_eV_per_atom": -0.617, "structure_is_from": "the Materials Project"}, {"formula": "Cu", "share_of_atoms": 0.143}], "energy_above_that_mixture_meV_per_atom": 16}, "structure": {"cell": {"a": 4.352, "b": 10.002, "c": 12.768}, "sites": [["Ca", "2a", 0, 0, 0], ["Ca", "4i", 0, 0, 0.3109], ["Cu", "4h", 0, 0.1984, 0.5], ["Cu", "8l", 0, 0.2822, 0.1155], ["Sn", "2d", 0.5, 0, 0.5], ["Sn", "8l", 0, 0.3429, 0.3271]], "relaxed_in": "r²SCAN", "before_relaxation": {"source": "a calculated one from the Alexandria database", "space_group": "Immm", "cell": {"a": 4.411, "b": 9.994, "c": 12.936}, "sites": [["Ca", "2a", 0, 0, 0], ["Ca", "4i", 0, 0, 0.3117], ["Cu", "4h", 0, 0.2006, 0.5], ["Cu", "8l", 0, 0.2816, 0.1169], ["Sn", "2d", 0.5, 0, 0.5], ["Sn", "8l", 0, 0.3453, 0.3273]]}}, "notes_on_the_results": {"notes": ["The relaxed crystal is itself among the listed phases, one from Alexandria.", "No lower state came from starting with parallel spins."]}, "run_times": {"relaxation_and_ground_state": ["The learned potential PET-MAD, first guess at the structure, which DFT may not use (14 atoms): 13 s on 4 vCPUs (AMD EPYC).", "r²SCAN single point, 2 runs (14 atoms): 10 s (40 k-points, spin-polarised) and 10 s (135 k-points, light settings) on 4 vCPUs (AMD EPYC).", "r²SCAN single point, 3 runs (14 atoms): from 8 s (135 k-points, spin-polarised, light settings) to 10 s (324 k-points) on 16 vCPUs (AMD EPYC), summing to 26 s.", "r²SCAN relaxation (14 atoms, 135 k-points, 4 steps): 13 s on 16 vCPUs (Intel Xeon).", "r²SCAN single point with band energies (14 atoms, 160 k-points, bands at 135 k-points): 12 s on 16 vCPUs (AMD EPYC).", "r²SCAN single point with density of states (14 atoms, 81 k-points, 648-point k-mesh for the density of states): 10 s on 16 vCPUs (AMD EPYC).", "r²SCAN+SOC single point with density of states (14 atoms, 81 k-points, 648-point k-mesh for the density of states): 98 s on 16 vCPUs (Intel Xeon).", "Together these used 45 vCPU-minutes."]}}